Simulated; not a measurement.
{"formula": "ZnCr2Te4", "space_group": "Fd-3m", "property": "band gap", "method": {"name": "HSE06, without phonons or spin–orbit coupling", "program": "dft", "known_error": "In our tests on 44 magnetic insulators of 3d metals, HSE06 missed the measured gap, mostly an edge of absorption, by 0.7 eV on average, and was usually too wide."}, "notes": ["The least direct gap is taken within one spin.", "Spin–orbit coupling, which is left out, may narrow or close this gap.", "In our tests on 257 tellurides, it took 0.2 eV off the gap in the median, and up to 0.6.", "HSE06 can open a false gap in a magnetic chalcogenide, pnictide or intermetallic compound of V, Cr, Fe, Co or Ni that is really a metal, or make a real gap far too wide: in one of our tests three times the measured one.", "HSE06 with spin–orbit coupling isn't set up here for magnets.", "The remaining notes are on the crystal's structure and ground state.", "r²SCAN+rVV10 can give a metal moments that are too large, or that the real one lacks, and can choose the wrong order."], "caution": "The crystal's structure or ground state is in some doubt; see the notes after the results.", "structure": {"origin_choice": 2, "cell": {"a": 11.343}, "sites": [["Zn", "8a", 0.125, 0.125, 0.125], ["Cr", "16d", 0.5, 0.5, 0.5], ["Te", "32e", 0.2592, 0.2592, 0.2592]], "relaxed_in": "r²SCAN+rVV10", "starting_structure": "a calculated one, made by putting other elements into a structure from the Materials Project or the Crystallography Open Database and relaxing it with the learned potential PET-OMat"}, "values": {"band_gap_eV": 0.24, "gap_type": "between opposite spins", "valence_top_at": "Γ", "conduction_bottom_at": "Γ", "least_direct_gap_eV": 0.47, "least_direct_gap_at": "Γ", "band_gap_with_spin_orbit_eV": null}, "ground_state": {"method": "r²SCAN+rVV10", "program": "dft", "energy_above_hull_meV_per_atom": 0, "band_gap_eV": 0.0, "band_gap_with_spin_orbit_eV": 0.0, "magnetic_order": "ferromagnetic"}, "notes_on_the_results": {"notes": ["The valence top is in the majority spin, and the conduction bottom in the other.", "The remaining notes are on the crystal's structure and ground state.", "The ground state's bands, in r²SCAN+rVV10, touch or overlap only slightly, and that functional can close a real gap.", "Spin–orbit coupling takes the ground state's density of states at the Fermi level from 0.02 to 0.11 per eV per atom."]}, "run_times": {"this_property": ["HSE06 single point with band energies, 2 runs (14 atoms, 4×4×4 k-mesh, spin-polarised): 2.1 min (bands at 3 k-points) and 2.2 min (bands at 2 k-points) on 16 vCPUs (AMD EPYC).", "PBEsol+U single point, 4 runs (14 atoms, 2×2×2 k-mesh, spin-polarised): 9 to 20 s each on 4 vCPUs (AMD EPYC), summing to 58 s.", "PBEsol+U search for the lowest filling of the orbitals (14 atoms, 2×2×2 k-mesh, spin-polarised, light settings): 2.9 min on 4 vCPUs (AMD EPYC).", "PBEsol+U single point, 2 runs (14 atoms, 2×2×2 k-mesh, spin-polarised): 20 to 21 s each on 4 vCPUs (AMD EPYC).", "HSE06 single point with band energies (14 atoms, 4×4×4 k-mesh, bands at 3 k-points, spin-polarised): 3.5 min on 32 vCPUs (AMD EPYC).", "Together these used 3.3 vCPU-hours."]}}